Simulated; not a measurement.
{"formula": "FeGa3", "space_group": "P4_2/mnm", "property": "a structure, formation energy and energy above competing phases from up to four learned potentials", "method": {"name": "a look by learned potentials, starting from the crystal as relaxed in r²SCAN", "program": "UPET 0.3.1; MACE 0.3.16; ASE 3.30", "run_in": "the learned potential PET-OMATPES", "as_run": ["Learned potentials relaxed the crystal again, with its symmetry kept, so the structure and all values here come from their relaxations and not from DFT's. They give no moments and no gap. This is PET-OMATPES's structure."], "in_general": "Up to four learned potentials, and not DFT, relax the crystal, its elements and its likeliest competing phases: PET-MAD 1.6 and PET-OMATPES, which learned r²SCAN, and PET-OMat and MACE-MPA-0, which learned PBE. The first that suits it gives the values. None has dispersion or tells magnetic orders apart. For nine in ten dense, nonmagnetic crystals, volume was within 1% of r²SCAN's, and energy above competing phases within 25 meV per atom. ASE relaxes each structure, and our own scripts compare their energies. A gas is taken as a solid, with a fixed correction to r²SCAN's gas in the potentials that learned that functional.", "caveats": ["In our tests against r²SCAN, PET-OMATPES's formation energies were typically 0.1 eV too high for each Fe (with a scatter of 0.15)."]}, "notes": ["potential | learned from | space group | volume (Å³ per atom) | formation energy (eV per atom) | height above the lowest mixture (meV per atom)", "Fixed settings of the potentials' relaxations of a crystal and its competing phases, unless a run says otherwise: BFGS moves the atoms and the cell together, in steps of up to 0.15 Å, until the forces are under 0.003 eV/Å or ten energies in a row lie within 0.04 meV per atom. It stops after 300 steps, or fewer in a cell of over 20 atoms, and has then settled only if its energy moved by under 2 meV per atom in the last fifth of those steps."], "caution": "Some of these results are doubtful; see the notes after them.", "structure": {"cell": {"a": 6.185, "c": 6.495}, "sites": [["Fe", "4f", 0.157, 0.157, 0], ["Ga", "4c", 0, 0.5, 0], ["Ga", "8j", 0.3447, 0.3447, 0.2637]], "relaxed_in": "r²SCAN", "starting_structure": "a measured one from the Crystallography Open Database"}, "values": {"volume_in_a_learned_potential_at_its_own_relaxed_structure_in_Å³_per_atom": 15.5, "formation_energy_in_a_learned_potential_at_its_own_relaxed_structures_in_eV_per_atom": -0.11, "energy_above_competing_phases_in_a_learned_potential_at_its_own_relaxed_structures_in_meV_per_atom": -36}, "notes_on_the_results": {"notes": ["Learned potentials relaxed the crystal again, with its symmetry kept, so the structure and all values here come from their relaxations and not from DFT's. They give no moments and no gap. This is PET-OMATPES's structure.", "Relaxed FeGa₃: space group P4_2/mnm, 16 atoms in the primitive cell, 15.50 Å³ per atom, 7.10 g/cm³", "{\"group\": \"P4_2/mnm\", \"cell\": {\"a\": 6.194, \"c\": 6.466}, \"sites\": [[\"Fe\", \"4f\", 0.1568, 0.1568, 0], [\"Ga\", \"4c\", 0, 0.5, 0], [\"Ga\", \"8j\", 0.3453, 0.3453, 0.2629]]}", "Neighbours: Fe has 8 Ga (2 at 2.34, 2 at 2.37 and 4 at 2.46 Å) and 1 Fe at 2.75 Å. Ga1 has 2 Fe at 2.34 Å (180° apart) and 8 Ga (4 at 2.80 and 4 at 2.90 Å). Ga2 has 3 Fe (1 at 2.37 and 2 at 2.46 Å) and 5 Ga (1 at 2.71, 2 at 2.80 and 2 at 2.90 Å).", "PET-OMATPES | r²SCAN | P4_2/mnm | 15.50 | −0.110 | −36", "PET-OMat | PBE | P4_2/mnm | 16.07 | −0.231 | −97", "MACE-MPA-0 | PBE | P4_2/mnm | 15.84 | −0.217 | −5", "Each potential's energies are on its own scale. It relaxed the elements too, and the listed phases that were likeliest to compete: 10 compounds of other formulas. In PET-OMATPES the energy above these competing phases is −36 meV per atom, which is the height above the mixture.", "PET-MAD is left out, since it learned from calculations without spin. Given the above, the following numbers count as no result, and can be far off. PET-MAD gave a volume of 15.57 Å³ per atom, a formation energy of −0.351 eV per atom and a height of −72 meV per atom above the lowest mixture.", "In PET-OMATPES, PET-OMat and MACE-MPA-0, the lowest mixture is 78% FeGa₄ (structure by analogy, space group Im-3m) and 22% Fe₃Ga₄ (from the Materials Project, space group C2/m), by atoms. In PET-MAD, it is 83% FeGa₄ (structure by analogy, space group Im-3m) and 17% FeGa (space group R-3m), by atoms.", "In our tests against r²SCAN, PET-OMATPES's formation energies were typically 0.1 eV too high for each Fe (with a scatter of 0.15). The two that learned PBE differ by over 40 meV per atom in a height, although their atoms are arranged alike, so at least one of them is far off here.", "Relaxing the crystal took 11 steps in PET-OMATPES (from PET-OMat's result), 12 steps in PET-OMat and 14 steps in MACE-MPA-0."]}, "run_times": {"this_calculation": ["The learned potentials MACE-MPA-0, PET-MAD, PET-OMat and PET-OMATPES, relaxation in each, 15 runs: from 19 s (4 atoms) to 58 s (22 atoms) on 4 vCPUs, summing to 8.8 min."]}}